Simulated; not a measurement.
{"step": "HCHO* → HCO* + H*", "face": "θ-CuAl₂(101)", "about": "Part of a network of reactions for the thermal atomic layer deposition of CuAl2 on itself. The slab was cut from the crystal at rev-vdW-DF2's lattice (a = 6.044, c = 4.870 Å), and is 6.3 Å thick, with its lowest 42% of atoms held and Al and Cu outermost. In rev-vdW-DF2 its surface energy is 20% above that of the lowest face that was tried, (001), at chemical potentials midway between those of the film's equilibria with its two neighbouring solids. In rev-vdW-DF2's tests of this slab with Cl, CO and an adatom, a finer k-mesh than the energies' moved an energy of adsorption by up to 0.03 eV (2.5%), a wider cell (where the site was the same) by 0.01 eV (1.1%), and more held layers by 0.11 eV (10.4%), where the percentages are of those energies' mean size. By rev-vdW-DF2's static energies this ending would take up more Al even at the film's Al-poor limit, so a lone fragment here binds to a face that would probably be partly covered. The film is taken to be this form of the crystal, though it may grow in another, or be amorphous.", "method": "Plane-wave PAW DFT in our DFT code. rev-vdW-DF2 made the structures and vibrations, from starts that learned potentials proposed, and r²SCAN+rVV10, optB88-vdW and RPBE are single points on those structures. optB88-vdW is close kin to rev-vdW-DF2, so their agreement shows little, and RPBE has no dispersion, so it binds large fragments too weakly. A star marks what is adsorbed. Each fragment is alone in its cell on a clean face, where a film that grows is crowded and rough. Energies are electronic, with no zero-point energy unless they say so. The slab is Al48Cu24, with its lowest 30 atoms held, in a cell of 1.41 nm² by 22.5 Å, with a dipole correction. Its k-mesh is 2×2 shifted for structures and 3×3 shifted for energies, which are extrapolated from a Gaussian smearing of 0.2 eV. Each energy had a search for lower electronic states. rev-vdW-DF2's also tested for a magnet, and the other methods have spin only where it found one. Wavenumbers are with the slab held still, so by the reduced mass the stretch of a bond to one of its atoms is too low, by up to about half where that atom is much the lighter. Reactants and products are each at their lowest found, and apart, from runs that aren't among those timed here. Free molecules and solids were relaxed in rev-vdW-DF2 too, in cells and meshes of their own, and each method has one cutoff for them and the slab. Atoms count as bonded within 1.22 times the sum of their covalent radii plus 0.1 Å, and hollows of different stacking aren't told apart.", "search": "The learned potential PET-MAD began 18 scans and 40 guesses with the bonds half made, and refined the lowest, which it also tried at 24 other places. Another learned potential climbed from 32 copies of the lowest tops. DFT tried 4 of the lowest paths, and a lower one may exist. Moves between sites and conformers are taken to be faster than the step. One calculator jumped between all these structures, which is the likely cause of any warning on its trajectory's energy.", "known_errors": ["Against 15 barriers of small molecules on Ru, Rh, Ir and NiAl, derived from measurements (three are those of functionals that match molecular beams, one of them RPBE), the mean absolute error was 0.41 eV (46% of the mean size) in rev-vdW-DF2, 0.50 (55%) in r²SCAN+rVV10, 0.35 (39%) in optB88-vdW and 0.16 (18%) in RPBE. On average rev-vdW-DF2 put the 7 from the gas 0.56 eV (77%) too low, the 5 splittings on the surface 0.29 eV (31%) too low and the 3 recombinations 0.28 eV (22%) too high. In rev-vdW-DF2, 29 differences between them of over 0.2 eV (0.87 on average) were 58% off, and 86% had the right sign. So rev-vdW-DF2 missed our pass mark (0.2 eV and 25%, with differences under 50% off and 85% right in sign). RPBE met it. Trends between faces are barely tested. No measured case had a halogen, a precursor or a large ligand, or was on Mo or a silicide.", "A random 162 steps were searched again on PET-MAD alone, about three times as hard and from another seed. In rev-vdW-DF2 its top was over 0.1 eV lower (about 14% of a typical barrier) in 24, and that much higher in 11. Only 10 of the lower ones were converged saddles that lead to the products, and those were at most 0.5 eV lower.", "As a test of the program alone, VASP made r²SCAN+rVV10 single points on the same structures for 1099 steps of smaller fragments without spin. Its barriers differed from our DFT code's by a mean 0.004 eV (0.6% of their mean size), and by at most 0.03."], "outcome": "The top is a saddle that was converged on DFT's forces, with a negative curvature along its mode. DFT relaxations from its two sides gave the structures before and after it. Those could stop at 0.05 eV/Å, so either may be a shelf and no true minimum.", "top_above_the_reactants_eV": {"rev-vdW-DF2": 1.06, "r²SCAN+rVV10": 1.16, "optB88-vdW": 1.13, "RPBE": 1.03, "range": "0.13 eV, 12% of their mean size (0.10 eV without RPBE)"}, "top_above_the_free_molecule_eV": {"rev-vdW-DF2": -0.54, "r²SCAN+rVV10": -0.65, "optB88-vdW": -0.55, "RPBE": 0.11, "range": "0.76 eV, 164% of their mean size (0.11 eV without RPBE)", "signs": "differ, but only by RPBE's"}, "reaction_energy_eV": {"rev-vdW-DF2": 0.54, "r²SCAN+rVV10": 0.35, "optB88-vdW": 0.55, "RPBE": 0.73, "range": "0.38 eV, 70% of their mean size (0.20 eV without RPBE)", "signs": "agree"}, "rates": {"about": "By transition-state theory, at kT/h over the highest in free energy of the top and the two sides, with no tunnelling, diffusion or count of equivalent paths. Where two fragments meet, a constant is per site, and is to be multiplied by both coverages. The adsorbate's atoms vibrate harmonically on a rigid slab, with imaginary modes and those under 50 cm⁻¹ raised to that, which understates the entropy of what is loosely bound.", "°C": [200, 300, 400], "forward": {"rev-vdW-DF2_zero_point_change_to_the_top_eV": -0.17, "rev-vdW-DF2_prefactor_over_the_top_at_300_°C_per_s": "1.1e+13", "log10_rate_constant_per_s": {"rev-vdW-DF2": [3.5, 5.2, 6.4], "r²SCAN+rVV10": [2.5, 4.4, 5.7], "optB88-vdW": [2.7, 4.6, 5.9], "RPBE": [3.9, 5.5, 6.7], "range": [1.4, 1.1, 1.0], "range_without_RPBE": [1.0, 0.8, 0.7]}}, "backward": {"rev-vdW-DF2_zero_point_change_to_the_top_eV": -0.02, "rev-vdW-DF2_prefactor_over_the_top_at_300_°C_per_s": "1.9e+13", "log10_rate_constant_per_s": {"rev-vdW-DF2": [7.9, 8.9, 9.6], "r²SCAN+rVV10": [4.9, 6.4, 7.4], "optB88-vdW": [7.3, 8.4, 9.1], "RPBE": [10.4, 10.9, 11.3], "range": [5.5, 4.5, 3.9], "range_without_RPBE": [3.0, 2.5, 2.2]}}, "from_the_gas": {"about": "Of an ideal gas that is trapped at every collision, and then either leaves or takes this step, on 15 sites a nm².", "collisions_per_site_and_s_at_10_Pa": [15000.0, 13000.0, 12000.0], "log10_chance_per_collision": {"rev-vdW-DF2": [0.0, 0.0, -0.1], "r²SCAN+rVV10": [0.0, 0.0, 0.0], "optB88-vdW": [0.0, 0.0, -0.1], "RPBE": [-4.6, -4.4, -4.3], "range": [4.6, 4.4, 4.3], "range_without_RPBE": [0.0, 0.0, 0.1]}}}, "in_rev-vdW-DF2": {"apart": {"HCHO*": "C to 1 Al; O to 1 Al and 1 Cu", "HCO*": "C to 2 Al and 1 Cu; O to 2 Al", "H*": "H to 1 Al and 1 Cu"}, "along_the_path": {"before": {"eV_against_the_top_on_the_structures_mesh": -0.91, "parting_C1–H2_Å": 1.11, "bonded": "C to 1 Al; O to 1 Al and 1 Cu"}, "top": {"eV_against_the_top_on_the_structures_mesh": 0.0, "parting_C1–H2_Å": 1.73, "bonded": "C to 1 Al; H to 1 Cu; O to 1 Al"}, "after": {"eV_against_the_top_on_the_structures_mesh": -0.49, "parting_C1–H2_Å": 3.87, "bonded": "C to 1 Al and 1 Cu; H to 1 Al and 1 Cu; O to 1 Al"}}, "at_the_top": {"bonds_to_the_slab_Å": {"C1–Al(s)": [2.04], "H2–Cu(s)": [1.63], "O4–Al(s)": [1.81]}, "own_bonds_Å": {"C1–H3": 1.1, "C1–O4": 1.32}, "bader_charge_e": -1.52, "bader_charges_e": {"C1": 0.06, "H2": -0.3, "H3": 0.05, "O4": -1.32}, "work_function_eV": {"clean": 4.6, "with_it": 4.57}, "d_band_centre_of_the_bonded_atoms_when_clean_eV": -3.3, "largest_move_of_a_slab_atom_Å": 0.59, "wavenumbers_cm-1": "840i 118 256 317 400 503 629 873 1158 1248 1447 2926", "structure_Å": "C1 0.00 0.00 1.24; H2 0.58 1.61 0.96; H3 0.56 0.04 2.20; O4 -1.29 0.25 1.39; Al(s) 0.59 -1.05 -0.41; Cu(s) 1.65 1.39 -0.25; Al(s) -2.44 0.04 0.00"}}, "notes": ["No barrier was sought between the gas and its adsorbed state."], "notes_on_the_results": {"doubts": ["HCO* moves an atom of the slab by 0.89 Å, so it doesn't simply lie on the face as that was cut."]}, "run_times": ["a search for a fragment's poses with the learned potential PET-MAD (76 atoms): 186 s on 16 vCPUs (AMD EPYC).", "a search for a step's saddles with the learned potential PET-MAD (76 atoms): 453 s on 16 vCPUs (AMD EPYC).", "rev-vdW-DF2 search for a saddle and its ends in our DFT code, with the learned potential PET-MAD choosing the steps, 2 runs (76 atoms): 559 to 562 s each on 16 vCPUs (AMD EPYC).", "rev-vdW-DF2 relaxation of a slab in our DFT code (72 atoms): 53 s on 16 vCPUs (Intel Xeon).", "rev-vdW-DF2 single point on a slab in our DFT code, with a search for lower electronic states, 3 runs (72 to 76 atoms): 18 to 276 s each on 16 vCPUs (AMD EPYC, Intel Xeon).", "r²SCAN+rVV10 single point on a slab in our DFT code, with a search for lower electronic states, 2 runs (72 to 76 atoms): 118 to 152 s each on 16 vCPUs (AMD EPYC, Intel Xeon).", "optB88-vdW single point on a slab in our DFT code, with a search for lower electronic states, 2 runs (72 to 76 atoms): 28 to 39 s each on 16 vCPUs (AMD EPYC).", "RPBE single point on a slab in our DFT code, with a search for lower electronic states, 2 runs (72 to 76 atoms): 21 to 32 s each on 16 vCPUs (AMD EPYC).", "searches for saddles and their ends with a learned potential, and not DFT (76 atoms): 23 s on one shared H100.", "rev-vdW-DF2 force constants of an adsorbate by finite differences in our DFT code (76 atoms): 336 s on 16 vCPUs (AMD EPYC)."]}